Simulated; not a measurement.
{"formula": "Y2Ni3PdGa4", "space_group": "P-4m2", "property": "plasma frequency and Fermi velocity", "method": {"name": "r²SCAN", "program": "The DFT code and BoltzTraP2 26.3.1", "known_error": "In our tests on 28 metals, its plasma frequencies missed the measured ones by 13% in the median and were mostly too high, most of all in the magnets Fe and FeSn, at 1.7 and 2.6 times the measured."}, "notes": ["BoltzTraP2 interpolated the bands from 1989 irreducible k-points. The sums over the Fermi surface are at 300 K, without spin–orbit coupling. The plasma frequency is Drude's, unscreened. All electrons are taken to have one mean free path λ, which isn't calculated. Correlations that make electrons heavier are left out."], "structure": {"cell": {"a": 4.003, "c": 10.272}, "sites": [["Y", "2g", 0, 0.5, 0.2635], ["Ni", "1a", 0, 0, 0], ["Ni", "2g", 0, 0.5, 0.632], ["Pd", "1b", 0.5, 0.5, 0], ["Ga", "1c", 0.5, 0.5, 0.5], ["Ga", "1d", 0, 0, 0.5], ["Ga", "2g", 0, 0.5, 0.8596]], "relaxed_in": "r²SCAN", "starting_structure": "a calculated one from the Alexandria database"}, "values": {"plasma_frequency_eV": 4.31, "rms_fermi_velocity_1e5_m_per_s": 4.65, "resistivity_times_mean_free_path_1e-16_ohm_m2": 13.0, "lowest_plasma_frequency_eV": 3.05, "highest_plasma_frequency_eV": 4.82, "resistivity_times_mean_free_path_along_best_axis_1e-16_ohm_m2": 10.5, "resistivity_times_mean_free_path_along_worst_axis_1e-16_ohm_m2": 25.6}, "ground_state": {"method": "r²SCAN", "program": "dft", "energy_above_hull_meV_per_atom": 19, "magnetic_order": "none"}, "notes_on_the_results": {"notes": ["The plasma frequency is 4.82 eV in the ab plane and 3.05 along c, with a root mean square of 4.31. On their own k-mesh, these sums have 0.54 states per eV and atom at the Fermi level.", "The resistivity times λ is 10.5 × 10⁻¹⁶ Ω m² in the ab plane and 25.6 along c, with a harmonic mean of 13.0."]}, "run_times": {"this_property": ["r²SCAN single point with band energies (10 atoms, 256 k-points, bands at 56 k-points): 26 s on 4 vCPUs (AMD EPYC).", "r²SCAN single point with band energies, 9 runs (10 atoms, 256 k-points): from 13 s (bands at 135 k-points) to 44 s (bands at 995 k-points) on 16 vCPUs (AMD EPYC), summing to 4.2 min.", "BoltzTraP2, band interpolation and Boltzmann transport, 5 runs (10 atoms, 10 bands): from 4 s (56 irreducible k-points) to 29 s (1,989 irreducible k-points) on 4 vCPUs (Intel Xeon), summing to 52 s.", "Together these used 72 vCPU-minutes."]}}